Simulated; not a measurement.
{"formula": "V2S3", "space_group": "P-1", "property": "surface energy and work function", "of": {"face": "(0 0 1)", "termination": "half a plane of S, with V at 0.65 Å, 2 S at 1.52 Å, 2 V at 2.18 Å, 2 S at 2.88 Å, V at 3.71 Å, 2 S at 4.37 Å and V at 5.03 Å beneath it as cut"}, "method": {"name": "r²SCAN on a slab", "program": "dft", "known_error": "In our r²SCAN tests on four faces of Fe and Ni, work functions were 0.25 to 1.0 eV too low, and Fe's mean surface energy matched measurement; other magnets' are untested."}, "notes": ["The slab was started in the crystal's magnetic order, and no other was tried at the face.", "The surface stress is rough: in our test on one face of a metal, it went from 0.8 to 1.9 N/m with the mesh and the thickness.", "The moments are sizes, for each element's outermost atoms, however deep those lie. Each is within a sphere whose radius is about 0.4 of its atom's shortest bond, so a change in that bond at the face changes the value by that alone.", "The cut leaves half of one plane on each side, and a face that ends in a whole plane can have very different values.", "The cut breaks 15.1 V–S (2.36 to 2.43 Å) bonds per nm², for the two new faces together.", "The slab is bare and stoichiometric. A learned potential (PET-OMat) chose its cut and starting positions, from which r²SCAN relaxed it. A reconstruction may have been missed, and no other thickness was tried.", "The remaining notes are on the crystal's structure and ground state.", "Without a U, r²SCAN can turn an insulating sulfide or selenide with moments into a metal, as r²SCAN did GaV₄S₈ in our tests, though most such metals had no gap in HSE06 either.", "r²SCAN can give a metal moments that are too large, or that the real one lacks, and can choose the wrong order.", "r²SCAN's large moments on V made several metals' volumes over 5% too large in our tests."], "caution": "Some of these results are doubtful; see the notes after them.", "structure": {"cell": {"a": 5.995, "b": 6.615, "c": 8.816, "alpha": 99.78, "beta": 90.2, "gamma": 90.03}, "sites": [["V", "2i", 0.2323, 0.1001, 0.0758], ["V", "2i", 0.2357, 0.7471, 0.7454], ["V", "2i", 0.243, 0.4126, 0.4284], ["V", "2i", 0.2609, 0.7556, 0.2484], ["S", "2i", 0.0751, 0.0828, 0.8286], ["S", "2i", 0.0854, 0.4253, 0.1718], ["S", "2i", 0.0875, 0.7512, 0.4972], ["S", "2i", 0.4106, 0.7667, 0.9971], ["S", "2i", 0.4183, 0.0933, 0.3239], ["S", "2i", 0.4216, 0.4228, 0.668]], "relaxed_in": "r²SCAN", "starting_structure": "a calculated one from the Open Quantum Materials Database", "slab": {"atoms": 80, "thickness_A": 17.4, "surface_cell": {"a": 6.62, "b": 11.99, "gamma": 90.0}}}, "values": {"surface_energy_J_per_m2": 0.66, "work_function_eV": 5.34, "tensile_surface_stress_averaged_over_directions_N_per_m": 0.0, "outer_atoms_move_out_from_slab_middle_A": {"S": 0.03}, "moment_within_spheres_of_topmost_atoms_μB": {"V": 0.33}, "their_moment_within_spheres_in_the_crystal_μB": {"V": 1.52}}, "ground_state": {"method": "r²SCAN", "program": "dft", "energy_above_hull_meV_per_atom": 18, "magnetic_order": "antiferromagnetic", "kind_of_order_is_decided_in_this_method": false}, "notes_on_the_results": {"notes": ["Relaxing moves S atoms by up to 1.5 Å, so the values are of a face that has rearranged, and may no longer end as it was cut.", "The remaining notes are on the crystal's structure and ground state.", "The crystal's relaxation began in space group R-3 with 10 atoms in the primitive cell, and didn't keep that symmetry.", "The magnetic order is undecided, since the states that were compared may fill their orbitals differently.", "Against the structure on which the magnetic orders were first compared, the lowest one's relaxation strains the crystal by up to 3.4% and shifts atoms by up to 0.17 Å."]}, "run_times": {"this_property": ["The learned potential PET-OMat, first guess at the structure, which DFT may not use (40 atoms): 13 s on 4 vCPUs (Intel Xeon).", "The learned potential PET-OMat, screening and relaxations of candidate slabs, 4 runs: from 2.0 min (at most 96 atoms, 1 face) to 8.3 min (at most 159 atoms, 8 faces) on 16 vCPUs (AMD EPYC), summing to 17 min.", "r²SCAN relaxation in a fixed cell, 5 runs (spin-polarised, cell with vacuum): from 4.0 min (80 atoms, 20 k-points, 7 steps) to 10 min (80 atoms, 20 k-points, 12 steps) on 16 vCPUs (AMD EPYC), summing to 35 min.", "r²SCAN single point, 8 runs (spin-polarised): from 3.8 min (80 atoms, 35 k-points, cell with vacuum) to 8.0 min (120 atoms, 24 k-points, cell with vacuum) on 16 vCPUs (AMD EPYC), summing to 44 min.", "Together these used 25 vCPU-hours.", "These runs were for 5 cuts of its faces together."]}}